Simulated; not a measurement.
{"material": "amorphous SiO₂/largely crystalline HfO₂ with an oxide layer of 50% La and 50% Sc", "family": "dipole layers between amorphous silica and largely crystalline hafnia", "design": {"dopant": "La", "codopant": "Sc", "share": 50}, "added_cations_1e14_per_cm2": {"La": 3.63, "Sc": 3.63}, "method": "Learned potentials made this structure. NEP89 quenched the two films, and PET-MAD relaxed them, and then, with every mass set to 25 u, melted the middle of the stack at 5000 K, held it at 3200 K for 4.5 ps, cooled it to 1400 K in 9 ps and then to 100 K, and relaxed it. r²SCAN at 500 eV (PAW, Γ point, dipole correction) then relaxed it for up to 12 steps, towards 0.12 eV/Å. Atoms tagged 0 stayed where the potentials put them, and those tagged 2 moved as one body. The undoped stacks' and crystalline oxides' values were calculated beforehand in the DFT code, with the same PAW files. A threshold shift is the vacuum step of a blank, which is the same stack with a layer of HfO₂, less this stack's.", "check_against_measurements": "This method missed its check: for six elements, differences between mean shifts were 0.32 V off, where 0.25 was allowed and predicting no change gives 0.44. That supports a large change's direction, and not its size. The other quantities are unchecked. Measured with Sc alone, in other stacks: −0.05 V for a whole film of its oxide, with fixed charge taken out (Adachi et al., ECS Transactions 11(4), 157, 2007).", "limits": "There is no silicon channel, gate metal or fixed charge, and the layer was put at the interface by hand. The potentials have no explicit long-range electrostatics. PET-MAD's energies favour large dipoles more than r²SCAN's do, so it probably exaggerates differences between layers. The slab's free faces can set its gap. The melt's height is fixed by an assumed volume for each oxide, which the added thickness mostly repeats.", "note": "This is one small glass. Its step scatters from glass to glass by 0.6 to 1.2 V, depending on the layer, so only the mean of many is a prediction. A state's shares are as the DFT code divides it among the atoms, and another division would give other shares.", "zero_of_the_shifts": "The blank only adds HfO₂ to HfO₂, which should shift nothing, yet its vacuum step lies 0.26 ± 0.05 V from that of the stack with no layer, for an unknown cause. So the zero of these shifts is unsure by about that much, and those from the blank were mostly more negative than the measured ones.", "threshold_shift_of_all_cells_V": {"mean": -0.437, "standard_error": 0.065, "cells": 128, "mean_from_the_stack_with_no_layer": -0.172}, "r2SCAN": {"vacuum_step_hafnia_less_silica_eV": -0.814, "slab_gap_eV": 4.375, "highest_filled_state_shares": {"O": 0.95, "Si": 0.0, "Hf": 0.04, "La": 0.0, "Sc": 0.0}, "lowest_empty_state_shares": {"O": 0.45, "Si": 0.03, "Hf": 0.1, "La": 0.39, "Sc": 0.03}, "threshold_shift_V": -0.154, "largest_force_left_eV_per_angstrom": 0.16, "dopants": {"La": {"effective_coordination_number": 5.24, "oxygen_bond_angstrom": 2.42, "share_of_its_oxygens_on_Si": 0.3, "share_of_its_oxygens_on_Hf": 0.65}, "Sc": {"effective_coordination_number": 4.84, "oxygen_bond_angstrom": 2.046, "share_of_its_oxygens_on_Si": 0.47, "share_of_its_oxygens_on_Hf": 0.53}}, "Si_O_Si_bridges": 43, "oxygens_on_one_Si": 10, "O_O_bonds": 0}, "structure_from_the_learned_potentials": {"cell_angstrom": [10.5, 10.5, 29.0], "elements": "O O O Si O O Si O O Si Si Si O O Si Si O Si O Si O Si Si Si O O Si O Si O O O Si Si O O Si O O Si O O Si O O O O O O O O O O Si O Si Si O O Si O O O O O O O O Si O O O O Hf Hf O O O O O O O O Hf Hf O O Hf O O O Hf O O O O Hf Hf O O O O Hf O Hf O O O Hf O Hf Hf O O O O O Hf Hf Hf O O O Hf Hf O O Hf O Hf O O O Hf O Hf O O O O Hf O Hf O O O O O La O Sc Sc La La O O La O Sc O O Sc O O", "tags": "01101111001111000100001000001101110101111011110100001100111001111000101021211221222121121211111111222211122221221211122112212211122222112112221111111111111111111111", "positions_angstrom": [[9.99, 1.163, 5.41], [6.878, 1.632, 10.969], [6.51, 10.442, 15.721], [6.334, 0.602, 7.199], [10.223, 8.28, 9.404], [4.957, 6.133, 12.507], [8.405, 4.665, 11.853], [0.778, 9.841, 11.254], [8.33, 4.993, 7.902], [7.31, 4.896, 9.166], [0.602, 2.011, 9.265], [4.604, 8.864, 9.911], [7.652, 9.728, 10.934], [2.887, 0.707, 11.971], [10.016, 8.405, 7.79], [2.273, 7.023, 7.02], [2.165, 5.665, 6.122], [8.056, 9.216, 12.415], [5.89, 4.426, 8.486], [10.462, 2.546, 6.199], [2.137, 4.033, 8.191], [7.879, 7.685, 5.976], [0.844, 5.612, 11.724], [8.198, 4.75, 6.285], [9.816, 9.944, 7.289], [5.176, 10.099, 6.647], [4.969, 8.501, 6.869], [7.59, 0.715, 6.181], [6.668, 2.469, 12.353], [6.659, 6.206, 9.919], [8.616, 7.689, 7.414], [9.885, 5.17, 12.262], [2.951, 1.3, 13.493], [0.049, 8.422, 10.978], [2.608, 6.528, 8.545], [8.19, 4.203, 10.307], [9.007, 10.452, 5.964], [1.741, 0.8, 14.469], [3.532, 4.766, 10.401], [6.695, 0.256, 10.162], [4.222, 0.708, 14.45], [3.49, 7.952, 6.425], [6.133, 6.586, 11.433], [9.319, 8.252, 12.008], [10.481, 2.478, 10.576], [5.439, 3.419, 12.162], [8.546, 9.016, 5.213], [7.42, 5.889, 12.237], [6.987, 0.029, 8.564], [0.841, 7.789, 7.069], [8.214, 6.169, 5.442], [1.482, 3.083, 5.838], [5.337, 7.974, 11.024], [5.702, 1.213, 15.111], [6.249, 7.796, 6.131], [5.566, 3.624, 7.087], [2.401, 5.142, 9.368], [6.891, 8.352, 13.158], [1.825, 0.939, 9.415], [2.477, 4.132, 6.606], [10.492, 2.224, 7.781], [8.099, 3.25, 12.611], [5.129, 10.378, 10.198], [3.008, 9.16, 10.142], [0.998, 7.257, 11.633], [5.664, 2.043, 7.399], [4.088, 3.887, 6.459], [4.992, 8.235, 8.458], [2.182, 10.453, 10.706], [6.736, 4.058, 6.038], [1.002, 5.146, 10.198], [9.41, 3.754, 5.855], [3.498, 0.388, 21.774], [3.196, 0.435, 19.523], [2.085, 5.645, 22.259], [2.4, 9.083, 20.109], [10.274, 4.727, 18.71], [8.706, 2.146, 23.738], [8.708, 9.142, 23.739], [7.988, 3.488, 17.855], [0.97, 0.396, 21.973], [6.221, 3.897, 21.974], [0.648, 9.146, 23.785], [1.348, 6.039, 18.353], [10.002, 0.395, 23.366], [3.032, 2.897, 13.513], [3.042, 8.494, 14.381], [2.086, 9.145, 22.259], [4.491, 1.917, 19.164], [8.707, 5.647, 23.741], [0.28, 2.944, 16.434], [8.794, 3.81, 19.7], [7.414, 2.256, 20.177], [9.884, 0.424, 16.342], [5.895, 7.46, 18.697], [5.486, 2.358, 16.231], [2.737, 9.933, 15.809], [3.452, 3.74, 19.587], [8.749, 7.39, 21.781], [3.456, 9.143, 23.732], [8.75, 0.391, 21.782], [0.647, 2.146, 23.786], [9.96, 8.957, 17.107], [4.81, 9.607, 19.481], [9.314, 4.67, 16.714], [6.222, 0.398, 21.973], [3.496, 3.892, 21.775], [0.968, 3.895, 21.971], [4.749, 7.395, 23.36], [10.17, 7.416, 18.524], [7.338, 9.146, 22.266], [2.084, 2.146, 22.258], [4.27, 9.722, 16.927], [5.895, 2.146, 23.787], [7.721, 5.583, 20.11], [8.706, 3.894, 15.085], [9.437, 8.093, 15.281], [4.749, 0.394, 23.359], [10.002, 3.895, 23.365], [8.459, 0.45, 19.701], [2.16, 0.652, 17.685], [0.971, 7.394, 21.972], [6.223, 7.397, 21.975], [3.938, 7.789, 19.718], [4.749, 3.895, 23.359], [5.896, 5.645, 23.787], [2.36, 5.594, 20.129], [6.026, 9.431, 17.772], [2.478, 4.256, 17.896], [7.336, 2.146, 22.265], [3.454, 2.143, 23.729], [3.456, 5.646, 23.73], [0.649, 5.644, 23.785], [10.002, 7.394, 23.364], [10.06, 10.204, 18.75], [8.115, 7.26, 19.093], [3.498, 7.391, 21.774], [2.175, 2.136, 20.126], [7.689, 9.081, 20.087], [8.747, 3.894, 21.782], [7.337, 5.646, 22.267], [5.896, 9.148, 23.786], [0.349, 1.469, 17.8], [5.938, 7.674, 15.67], [6.572, 1.657, 13.779], [1.311, 8.668, 16.354], [7.993, 6.082, 17.348], [6.987, 0.606, 18.31], [0.889, 7.347, 14.422], [0.715, 5.715, 16.279], [4.646, 7.285, 14.207], [7.536, 8.783, 15.07], [5.632, 5.755, 17.034], [2.362, 4.004, 15.6], [3.113, 7.072, 18.103], [5.195, 4.327, 18.806], [9.409, 1.835, 14.493], [3.96, 5.66, 15.16], [3.82, 4.465, 12.31], [9.868, 2.074, 19.452], [1.872, 5.287, 12.928], [6.183, 2.493, 18.245], [7.935, 8.716, 17.382], [8.553, 10.246, 13.551]]}, "structure_after_r2SCAN": {"cell_angstrom": [10.5, 10.5, 29.0], "elements": "O O O Si O O Si O O Si Si Si O O Si Si O Si O Si O Si Si Si O O Si O Si O O O Si Si O O Si O O Si O O Si O O O O O O O O O O Si O Si Si O O Si O O O O O O O O Si O O O O Hf Hf O O O O O O O O Hf Hf O O Hf O O O Hf O O O O Hf Hf O O O O Hf O Hf O O O Hf O Hf Hf O O O O O Hf Hf Hf O O O Hf Hf O O Hf O Hf O O O Hf O Hf O O O O Hf O Hf O O O O O La O Sc Sc La La O O La O Sc O O Sc O O", "tags": "01101111001111000100001000001101110101111011110100001100111001111000101021211221222121121211111111222211122221221211122112212211122222112112221111111111111111111111", "positions_angstrom": [[9.99, 1.163, 5.41], [6.909, 1.327, 10.946], [6.263, 10.071, 15.426], [6.334, 0.602, 7.199], [10.237, 8.171, 9.375], [4.971, 5.91, 12.669], [8.363, 4.36, 11.784], [0.753, 9.647, 11.246], [8.33, 4.993, 7.902], [7.31, 4.896, 9.166], [0.539, 1.903, 9.25], [4.512, 8.622, 9.948], [7.765, 9.418, 10.689], [2.796, 0.636, 11.751], [10.016, 8.405, 7.79], [2.273, 7.023, 7.02], [2.165, 5.665, 6.122], [8.022, 8.838, 12.161], [5.89, 4.426, 8.486], [10.462, 2.546, 6.199], [2.137, 4.033, 8.191], [7.879, 7.685, 5.976], [0.805, 5.351, 11.623], [8.198, 4.75, 6.285], [9.816, 9.944, 7.289], [5.176, 10.099, 6.647], [4.969, 8.501, 6.869], [7.59, 0.715, 6.181], [6.606, 2.243, 12.228], [6.825, 6.192, 10.061], [8.616, 7.689, 7.414], [9.839, 4.941, 12.177], [2.854, 1.111, 13.294], [0.109, 8.203, 10.931], [2.608, 6.528, 8.545], [8.143, 4.007, 10.212], [9.007, 10.452, 5.964], [1.576, 0.733, 14.252], [3.482, 4.77, 10.415], [6.697, -0.013, 10.137], [4.051, 0.314, 14.121], [3.49, 7.952, 6.425], [6.19, 6.504, 11.631], [9.387, 7.979, 11.971], [10.492, 2.346, 10.598], [5.445, 3.236, 11.917], [8.546, 9.016, 5.213], [7.331, 5.435, 12.334], [6.987, 0.029, 8.564], [0.841, 7.789, 7.069], [8.214, 6.169, 5.442], [1.482, 3.083, 5.838], [4.977, 7.535, 10.979], [5.448, 0.853, 14.864], [6.249, 7.796, 6.131], [5.566, 3.624, 7.087], [2.386, 5.132, 9.35], [6.833, 7.821, 12.623], [1.672, 0.743, 9.284], [2.477, 4.132, 6.606], [10.492, 2.224, 7.781], [8.113, 2.891, 12.46], [5.176, 10.048, 10.363], [2.931, 9.043, 10.006], [1.032, 7.006, 11.543], [5.664, 2.043, 7.399], [4.088, 3.887, 6.459], [4.992, 8.235, 8.458], [2.086, 10.297, 10.574], [6.736, 4.058, 6.038], [0.93, 4.997, 10.075], [9.41, 3.754, 5.855], [3.007, -0.05, 21.428], [2.792, -0.025, 19.238], [1.594, 5.206, 21.913], [1.973, 8.637, 19.78], [9.806, 4.34, 18.466], [8.215, 1.708, 23.393], [8.217, 8.704, 23.394], [7.404, 3.224, 17.566], [0.479, -0.043, 21.628], [5.73, 3.458, 21.628], [0.157, 8.707, 23.44], [0.91, 5.636, 18.071], [9.511, -0.044, 23.02], [3.107, 2.683, 13.393], [2.578, 8.212, 14.104], [1.595, 8.706, 21.913], [4.064, 1.502, 19.005], [8.216, 5.208, 23.395], [-0.156, 2.568, 16.219], [8.28, 3.427, 19.374], [6.93, 1.824, 19.842], [9.646, 0.055, 16.153], [5.509, 6.994, 18.342], [5.109, 1.946, 15.998], [2.329, 9.663, 15.527], [2.976, 3.301, 19.268], [8.258, 6.951, 21.436], [2.965, 8.704, 23.386], [8.259, -0.048, 21.437], [0.157, 1.707, 23.441], [9.645, 8.598, 16.917], [4.36, 9.139, 19.065], [8.951, 4.286, 16.455], [5.731, -0.041, 21.628], [3.006, 3.454, 21.43], [0.478, 3.456, 21.625], [4.259, 6.956, 23.015], [9.806, 7.04, 18.309], [6.847, 8.707, 21.921], [1.593, 1.707, 21.913], [3.93, 9.324, 16.475], [5.405, 1.707, 23.441], [7.221, 5.184, 19.783], [8.187, 3.48, 14.926], [9.113, 7.76, 15.067], [4.258, -0.045, 23.013], [9.511, 3.456, 23.019], [8.009, 0.035, 19.352], [1.841, 0.261, 17.384], [0.48, 6.956, 21.627], [5.732, 6.958, 21.63], [3.511, 7.317, 19.371], [4.259, 3.456, 23.014], [5.405, 5.206, 23.442], [1.932, 5.177, 19.809], [5.622, 8.937, 17.392], [1.959, 3.785, 17.617], [6.845, 1.708, 21.92], [2.964, 1.704, 23.384], [2.966, 5.208, 23.385], [0.158, 5.205, 23.44], [9.511, 6.956, 23.019], [9.726, 9.851, 18.545], [7.728, 6.874, 18.835], [3.008, 6.952, 21.428], [1.631, 1.672, 19.726], [7.232, 8.668, 19.763], [8.256, 3.455, 21.437], [6.846, 5.207, 21.922], [5.405, 8.709, 23.441], [0.048, 1.138, 17.645], [5.629, 7.364, 15.451], [6.392, 1.437, 13.642], [0.974, 8.338, 16.137], [7.722, 5.778, 17.037], [6.529, 0.16, 17.983], [0.527, 7.005, 14.212], [0.296, 5.331, 16.004], [4.156, 6.957, 14.185], [7.252, 8.386, 14.834], [5.481, 5.173, 16.716], [1.983, 3.629, 15.314], [2.638, 6.672, 17.784], [4.681, 3.908, 18.458], [9.043, 1.451, 14.381], [3.605, 5.284, 15.072], [3.855, 4.289, 12.266], [9.34, 1.705, 19.12], [1.793, 4.976, 12.84], [5.721, 2.03, 18.006], [7.612, 8.371, 17.111], [8.181, 9.824, 13.396]]}, "run_times": ["melt and quench of 2 cells with the learned potential PET-MAD, 64 runs (164 atoms): 2,180 to 5,998 s each on 4 vCPUs (AMD EPYC, Intel Xeon).", "r²SCAN relaxation, 128 runs (164 atoms): 141 to 934 s each on 16 vCPUs (AMD EPYC, Intel Xeon).", "HSE06 single point, 4 runs (164 atoms): 595 to 769 s each on 16 vCPUs (AMD EPYC, Intel Xeon)."]}